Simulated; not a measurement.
{"formula": "Ra6Te5S", "space_group": "C2/m", "property": "electric field gradients and quadrupole couplings", "method": {"name": "r²SCAN+rVV10", "program": "dft", "known_error": "In our tests on 74 crystals, 83 quadrupole couplings of various elements lay typically 10% from the measured ones, and within 25% four times in five, though small ones can be far off."}, "notes": ["The gradients are for atoms at rest. Vzz is the tensor's principal value of largest size. A coupling is the size of eQVzz/h, for the isotope's tabulated quadrupole moment Q (Stone, IAEA, INDC(NDS)-0833, 2021). A site's number counts its element's sites in the structure's order.", "Spin–orbit coupling is left out, which can move the gradients at and beside Te. In our tests it moved some heavy elements' by next to nothing, and Bi's in Bi₂Se₃ by over half.", "We haven't compared a gradient at Ra1 and Ra2 with measurement, so the known error doesn't cover it.", "The remaining notes are on the crystal's structure and ground state.", "Nearly all the compounds of Ra from which the hull is built are copies of like elements' compounds, so a missing competing phase is likelier than usual.", "The gap in r²SCAN+rVV10 is typically 20 to 30% too narrow, by our tests.", "With spin–orbit coupling a gap in r²SCAN+rVV10 is usually too narrow, so it needn't be nearer the real one than the gap without."], "structure": {"cell": {"a": 8.716, "b": 15.087, "c": 8.705, "beta": 109.53}, "sites": [["Ra", "4i", 0.2629, 0, 0.742], ["Ra", "8j", 0.2399, 0.3407, 0.7419], ["Te", "2a", 0, 0, 0], ["Te", "4g", 0, 0.3293, 0], ["Te", "4h", 0, 0.1661, 0.5], ["S", "2d", 0, 0.5, 0.5]], "relaxed_in": "r²SCAN+rVV10", "starting_structure": "a guess, made by putting other elements into another crystal's structure, with its cell estimated from like compounds, by learned potentials and a fit to DFT's volumes"}, "values": {"sites": {"Ra1": {"Vzz_1e21_V_per_m2": 3.88, "asymmetry": 0.39}, "Ra2": {"Vzz_1e21_V_per_m2": 3.62, "asymmetry": 0.26}, "Te1": {"Vzz_1e21_V_per_m2": -3.76, "asymmetry": 0.8}, "Te2": {"Vzz_1e21_V_per_m2": -2.25, "asymmetry": 0.1}, "Te3": {"Vzz_1e21_V_per_m2": -2.02, "asymmetry": 0.02}, "S": {"Vzz_1e21_V_per_m2": 0.122, "asymmetry": 0.02, "Vzz_axis": "at 29° to its shortest bond (to Ra)", "isotope": "33S", "quadrupole_coupling_size_MHz": 0.205, "highest_NQR_line_MHz": 0.102}}}, "ground_state": {"method": "r²SCAN+rVV10", "program": "dft", "energy_above_hull_meV_per_atom": 21, "magnetic_order": "none"}, "notes_on_the_results": {"notes": ["By Löwdin's projections, S's p orbital along the axis of Vzz holds 1.62 electrons, and the two across it 1.62 each on average. These counts move charge from anions to cations, so they compare only between sites with like neighbours, and to about 0.03 electron. In our tests an imbalance of under 0.2 electron followed the gradient poorly."]}, "run_times": {"this_property": ["r²SCAN+rVV10 single point with electric field gradients (12 atoms, 80 k-points): 9 s on 16 vCPUs (AMD EPYC).", "r²SCAN+rVV10 single point (12 atoms, 80 k-points): 42 s on 16 vCPUs (Intel Xeon).", "Together these used 14 vCPU-minutes."]}}